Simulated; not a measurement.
{"formula": "Pm2UO6", "space_group": "Immm", "property": "refractive index and optical absorption", "method": {"name": "r²SCAN by independent particles, moved to HSE06's gap, without excitons, local fields, phonons or spin–orbit coupling", "program": "our DFT code", "known_error": "We have no test with 4f electrons held in the core, and in our tests on 54 other crystals with direct gaps over 1.2 eV, it missed the refractive index measured below the gap by 3% on average."}, "notes": ["The onsets share the error of HSE06's gap. In our three tests on gaps that end in an empty f level, HSE06 without spin–orbit coupling lay 0 to 1.1 eV above the measured optical gap.", "Coordinates of k are in the reciprocal axes of the conventional cell.", "The remaining notes are on the crystal's structure and ground state.", "Pm is calculated as trivalent, with its 4f electrons held in the core, so their moment and levels are left out. Its PAW file is pslibrary's, regenerated with an added f projector that was set by agreement with VASP.", "Where empty 5f levels set the gap, that in r²SCAN can be far narrower than a hybrid functional's, and we haven't tested it against measurement.", "With spin–orbit coupling a gap in r²SCAN is usually too narrow, so it needn't be nearer the real one than the gap without.", "The ground state's values with spin–orbit coupling are our DFT code's without it, plus the changes that VASP finds in r²SCAN, since our DFT code can't add it with our PAW files that hold 4f electrons in the core."], "caution": "Some of these results are doubtful; see the notes after them.", "structure": {"cell": {"a": 3.892, "b": 5.464, "c": 11.303}, "sites": [["Pm", "4i", 0, 0, 0.3348], ["U", "2a", 0, 0, 0], ["O", "4h", 0, 0.2745, 0.5], ["O", "8l", 0, 0.2364, 0.1523]], "relaxed_in": "r²SCAN", "starting_structure": "a calculated one from the Alexandria database"}, "values": {"refractive_index_at_long_wavelengths": 2.27, "electronic_permittivity": 5.16, "refractive_index_at_589_nm": 2.37, "refractive_index_at_589_nm_by_polarisation": {"along a": 2.38, "along b": 2.35, "along c": 2.39}, "birefringence_at_long_wavelengths": 0.04, "birefringence_at_589_nm": 0.042, "abbe_number": 16, "onset_of_direct_absorption_at_1_per_μm_eV": 3.7, "onset_above_band_gap_eV": 0.57, "onset_of_direct_absorption_at_10_per_μm_eV": 3.95, "direct_absorption_at_589_nm_per_μm": 0, "efficiency_of_an_ideal_solar_cell_0.5_μm_thick_by_direct_absorption_percent": 0.9}, "ground_state": {"method": "r²SCAN", "program": "our DFT code", "energy_above_hull_meV_per_atom": 0, "magnetic_order_without_4f_moments": "none"}, "notes_on_the_results": {"notes": ["Every transition is moved up by 1.21 eV, which makes the least direct gap 3.20 eV, as in HSE06. The band gap in HSE06 is 3.12 eV, and without phonons nothing is absorbed between the two.", "The transition across r²SCAN's least direct gap, at a point near k = (0.43, 0, 0.03), is forbidden or nearly so: its Kane energy 2|p|²/m is under 0.01 eV. No transition at that point up to 3.0 eV higher has a mean Kane energy of 1 eV.", "Direct absorption that is under 1 per μm, but can still matter in a thick piece, begins at the least direct gap of 3.20 eV.", "Some polarisation reaches 1 per μm at 3.55 eV, and at 3.87 eV all of them do, a spread of 0.32 eV. By axis, it is first reached at 3.69 eV along a, 3.87 eV along b and 3.55 eV along c. In between, the strongest absorption falls back to 1.3 per μm, at 3.73 eV.", "Up to 10 eV, the mean ε₂, smoothed by 0.1 eV, has peaks of 7.9 at 4.4 eV and 4.0 at 8.4 eV.", "Sunlight (AM1.5G) offers 1.3 mA/cm² above the band gap of 3.12 eV, of which a film 500 nm thick on a mirror, with no reflection at its front, absorbs 0.4 by direct transitions. With only the radiative loss of a perfect absorber with that gap, a film's efficiency would be 0.9%.", "With an empty 5f shell, the real absorption can begin far under HSE06's gap. UO₃'s begins about 1 eV under it (Wei et al., Chem. Sci. 16, 6744, 2025), and uranyl salts absorb from 2.5 eV (Skrodzki et al., Sci. Rep. 8, 11629, 2018), though our HSE06 gives UO₂F₂ a gap of 5.0 eV. If p, d or f levels of uranium form a band edge, spin–orbit coupling mixes them, which can brighten a weak or forbidden transition, though not one that parity forbids, and can shrink the spread between polarisations. The 4f electrons of Pm are held in the core, so every transition from or to them is missing, and the real crystal can absorb light below these onsets. r²SCAN misplaces the f levels of uranium, so the transitions from or to them are unreliable.", "Spin–orbit coupling, which is left out, narrows the least direct gap by an estimated 0.13 eV, and may move the onsets by as much.", "The remaining notes are on the crystal's structure and ground state.", "The ground state's band edges weren't searched for again with spin–orbit coupling, so its gap with that may be too wide."]}, "run_times": {"this_property": ["Our DFT code, HSE06 single point with band energies (9 atoms, 72 k-points, bands at 7 k-points): 57 s on 16 vCPUs (AMD EPYC).", "Our DFT code, r²SCAN single point with independent-particle optics (9 atoms, 135 k-points, 85 bands, k·p interpolation between the k-points): 37 s on 4 vCPUs (Intel Xeon).", "Our DFT code, r²SCAN single point with independent-particle optics (9 atoms, 135 k-points, 1 k-point for the optics, 36 empty bands): 15 s on 4 vCPUs (Intel Xeon).", "Together these used 19 vCPU-minutes."]}}